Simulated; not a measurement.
{"property": "capture of carriers at a defect's level", "host": "4H-SiC", "formula": "SiC", "space_group": "P6_3mc", "defect": "P on a site of Si next to an interstitial N", "symbol": "P_Si–N_i", "level": "(+1/0)", "lies_on": "the hexagonal site of Si", "method": "Every value is calculated by DFT, and not measured, in our plane-wave PAW DFT code. Each is under its method's name: the screened hybrid HSE06; DD-r²SCAN, which is r²SCAN with a share of 1/ε∞ = 0.151 of unscreened exact exchange; the middle-range hybrid HISS; or plain r²SCAN, whose gap is too narrow. The cell has 160 sites, on r²SCAN's lattice, with a shifted 2×2×2 k-mesh and smooth cutoffs centred on 480 eV (HSE06 and HISS) and 510 eV (DD-r²SCAN and r²SCAN). Each charge's start came from a search of many sites, shapes and spins in r²SCAN and HSE06, on an earlier build. HSE06 relaxed those starts. To find two states that a downhill path joins, one charge's structure is then given the other charge and relaxed. Each method relaxed both states at those spins, and followed each along the line through the minima, with closed shells kept unpolarised. Lower electronic states were searched for at both minima's structures, and not at the other points. The points take a looser SCF tolerance than the default, which moved a test's energy by under 0.2 meV. Where the carrier leaves its orbital on the defect, the difference of the two curves is extended as a straight line. Levels have Kumagai and Oba's correction (Phys. Rev. B 89, 195205), and count from that method's own band edges. The ions beyond the cell are added, as a second vibration that a point charge displaces, to the relaxation energies, Huang–Rhys factors, light, barriers and cross-sections. Cross-sections follow Alkauskas, Yan and Van de Walle (Phys. Rev. B 90, 075202), on each method's anharmonic curves. All take HSE06's electron–phonon coupling with the bands within 26 meV of the edge, uncorrected for the cell's charge, and a point charge's Sommerfeld factor at HSE06's harmonic mean mass. That analysis is by our own code. There is no spin–orbit coupling, dispersion term, vibrational entropy or narrowing of the gap by vibrations.", "lab_check": {"result": "This kind missed most of the marks that were set before it was compared with measurements. Only its levels passed. The figures are HSE06's, mostly for Si, Ge and GaN, and no gate oxide or silicon nitride was checked.", "levels": "Passed in HSE06 and DD-r²SCAN, and missed in the other two. 55 of 57 were found, and missed by 0.13 eV on average (10% of the gap), and by up to 0.67. DD-r²SCAN's missed by 0.13, HISS's by 0.18 and r²SCAN's by 0.28. Differences within a host missed by 0.14 eV, which is 90% of their mean size, though those over 0.2 eV had the right sign in 93% of pairs. The only three in oxides (Ga₂O₃ and ZnO) were all about 0.4 eV too shallow (34 to 71% of their depth). HSE06's gaps of GaN and AlN are 8% too narrow, and the other hybrids' 5 to 16% too wide. Oxides' gaps may be further off.", "relaxation_energies": "Missed. 20 were too large by 0.17 eV on average (53% of the measured mean), as an offset and not a factor, and the other hybrids' were larger still. In GaN about 0.07 eV of that comes from how the measured ones are defined. Changes within a host were good to 28%, and those over 0.1 eV had the right sign in 96% of pairs. Ten phonon energies were 37% too low, largely as they leave out the ions beyond the cell.", "light": "Missed. All 16 energies were too low, by 0.45 eV on average (17%; DD-r²SCAN's missed by 12% and HISS's by 11%) and by up to 1.3 in ZnO, though changes over 0.2 eV within a host all had the right sign. Ten widths in GaN were within 11% on average, but their order was unreliable.", "cross_sections": "Missed badly. 30 of 44 got a value. The 16 that release under three times their relaxation energy were off by a median factor of 10, and by up to 10⁵. The other 14 were off by a median factor of about 6,000, and by up to 10¹⁰ or more, nearly all too low, as were all 7 at attractive centres.", "barriers": "Missed. The cross-sections' own had a value for only 11, which missed by 0.02 eV on average, or as much as their size. Of the 16 classical barriers on the curves, 8 were under 0.1 eV, and the rest were 0.12 to 2.3 eV. So a high barrier or a small cross-section here doesn't show that the real capture is slow."}, "known_error": "A random sample, of 69 levels of 25 defects, was repeated in HSE06 in a cell about twice as large, at one k-point. In gaps over 2 eV the levels moved by 0.3% of the gap on average, the relaxation energies by 1.5% of their mean and the barriers by 5% of theirs. In narrower gaps those were 1.3%, 7% and 27%, the last mostly in a few cases. Cross-sections typically moved under twofold, but at worst by over 10⁵ (in Ge). By the later, fuller set of those repeats, about one in nine distances between the minima, and one in seven Huang–Rhys factors, moved by 10% or more. Searching 26 crossings in all coordinates changed their barriers by about 20% of their mean, and lowered 5 by over 0.1 eV. In a small cell, VASP's HSE06 repeated 172 sums of the two relaxation energies to 0.3% of their mean in the wider gaps, and to 0.5% in the narrower. In one more it ended in another electronic state, and was 55% higher. A barrier that rests on an extended curve is rough. Searching 61 defects again, with three times the random moves, found a lower state at 7 of their 183 stable charges (4%).", "definitions": "Q is the mass-weighted distance along the straight line from the higher charge's minimum (x = 0) to the lower's (x = 1). A charge's relaxation energy is its energy at the other's structure above its own minimum. Its phonon energy is from the cell's curvature along Q about that minimum, and its Huang–Rhys factor counts the phonons in its relaxation. A barrier on the curves is the least classical energy at which the two states meet, with the carrier at its band's edge. Tunnelling or a crossing off the line can make a real activation energy far lower, and a repulsive centre's field adds to it. Marcus's is (released − λ)²/4λ, for the mean relaxation energy λ, where the two are within twofold. A capture is inverted if it releases more than the final charge's relaxation energy. Light's energies are vertical ones, between the level and that band's edge. They're given where they lie in the gap and both charges keep the carrier on the defect, and don't show that it glows. A width is at half height, for a Gaussian. It takes one vibration along the line for all those in the cell, and so is narrower than they would give wherever soft and stiff ones both take part. A cross-section is for direct capture by many phonons alone, into one final structure, and is the coefficient over √(3kT/m), with the density-of-states mass. It leaves out capture through excited or hydrogen-like states, other vibrations, Auger capture and light, so a real one can be far larger. The carrier is taken to be in its band, though many oxides trap holes by themselves. A host's atom between the sites, with an empty site beside it, has sometimes just swung aside by about 1 Å, with its bonds whole. A small v is a vacancy.", "notes_with_values_in_HSE06_unless_they_name_another_method": ["Some of these results are doubtful; see the notes after them."], "band_gap_eV": {"HSE06": 3.14, "DD-r²SCAN": 3.5, "HISS": 3.68, "r²SCAN": 2.61}, "level_above_valence_band_eV": {"HSE06": 0.54, "DD-r²SCAN": 0.68, "HISS": 0.78, "r²SCAN": 0.21}, "distance_between_the_minima_u½Å": {"HSE06": 1.15, "DD-r²SCAN": 1.17, "HISS": 1.28, "r²SCAN": 1.09}, "longest_move_of_an_atom_Å": {"HSE06": 0.14, "DD-r²SCAN": 0.14, "HISS": 0.16, "r²SCAN": 0.13}, "part_of_each_relaxation_energy_from_ions_beyond_the_cell_eV": 0.09, "states": [{"charge": 1, "net_spin_μB": 1, "structure_in_HSE06": "One N lies 0.97 Å from a 4-fold site of C, with 1 C at 1.34 Å and 1 P at 1.60 Å. One P lies 0.41 Å from a 4-fold site of Si, with 1 N at 1.60 Å and 3 C at 1.78 to 1.81 Å. Those two atoms are 1.60 Å apart.", "relaxation_energy_eV": {"HSE06": 0.58, "DD-r²SCAN": 0.59, "HISS": 0.68, "r²SCAN": 0.45}, "phonon_energy_meV": {"HSE06": 56, "DD-r²SCAN": 56, "HISS": 55, "r²SCAN": 55}, "Huang_Rhys_factor": {"HSE06": 9.5, "DD-r²SCAN": 9.8, "HISS": 11.0, "r²SCAN": 7.4}}, {"charge": 0, "net_spin_μB": 0, "structure_in_HSE06": "One N lies between the sites, with 1 C at 1.42 Å, 1 P at 1.56 Å and 1 Si at 1.98 Å. One P lies 0.39 Å from a 4-fold site of Si, with 1 N at 1.56 Å and 3 C at 1.79 to 1.81 Å. Those two atoms are 1.56 Å apart.", "relaxation_energy_eV": {"HSE06": 0.62, "DD-r²SCAN": 0.63, "HISS": 0.7, "r²SCAN": 0.56}, "phonon_energy_meV": {"HSE06": 61, "DD-r²SCAN": 61, "HISS": 60, "r²SCAN": 61}, "Huang_Rhys_factor": {"HSE06": 9.4, "DD-r²SCAN": 9.7, "HISS": 11.0, "r²SCAN": 8.5}}], "electron_capture": {"reaction": "P_Si–N_i(+1) + e⁻ → P_Si–N_i(0)", "centre": "attractive", "energy_released_eV": {"HSE06": 2.6, "DD-r²SCAN": 2.82, "HISS": 2.9, "r²SCAN": 2.4}, "barrier_on_the_curves_eV": {"DD-r²SCAN": "over 2.5", "HISS": "over 2.5"}, "Marcus's_barrier_eV": {"HSE06": 1.67, "DD-r²SCAN": 1.98, "HISS": 1.76, "r²SCAN": 1.76}, "emitted_light_eV": {"HSE06": 1.98, "DD-r²SCAN": 2.19, "HISS": 2.2, "r²SCAN": 1.84}, "its_width_at_0_K_eV": {"HSE06": 0.47, "DD-r²SCAN": 0.47, "HISS": 0.49, "r²SCAN": 0.45}, "absorbed_light_that_frees_the_carrier_eV": {"DD-r²SCAN": 3.41, "HISS": 3.59}, "doubts_on_the_cross_section": "In HSE06 the capture releases over three times its relaxation energy, where one vibration gives far too little, and other routes usually take over. An attractive centre often captures much faster through its hydrogen-like states.", "direct_multiphonon_cross_section_at_300_K_cm²": {"HSE06": 2.3e-24, "DD-r²SCAN": "under 1e-24", "HISS": "under 1e-24", "r²SCAN": 1.9e-23}, "in_HSE06": {"coupling_eV_per_u½Å": 0.051, "coupling_taken_at": "P_Si–N_i(0)", "Sommerfeld_factor_at_300_K": 9.5, "coefficient_at_300_K_cm³_per_s": 4.6e-17, "cross_section_cm²": {"150 K": 1.2e-24, "450 K": 1.1e-23}, "its_activation_energy_near_300_K_eV": 0.07}}, "hole_capture": {"reaction": "P_Si–N_i(0) + h⁺ → P_Si–N_i(+1)", "centre": "neutral", "energy_released_eV": {"HSE06": 0.54, "DD-r²SCAN": 0.68, "HISS": 0.78, "r²SCAN": 0.21}, "barrier_rests_on_an_extended_curve_in": "DD-r²SCAN and HISS", "barrier_on_the_curves_eV": {"HSE06": 0.0, "DD-r²SCAN": 0.0, "HISS": 0.0, "r²SCAN": 0.05}, "Marcus's_barrier_eV": {"HSE06": 0.0, "DD-r²SCAN": 0.0, "HISS": 0.0, "r²SCAN": 0.04}, "emitted_light_eV": {"DD-r²SCAN": 0.09, "HISS": 0.1}, "absorbed_light_that_frees_the_carrier_eV": {"HSE06": 1.16, "DD-r²SCAN": 1.32, "HISS": 1.48, "r²SCAN": 0.77}, "direct_multiphonon_cross_section_at_300_K_cm²": {"HSE06": 8.9e-15, "DD-r²SCAN": 9.4e-15, "HISS": 1e-14, "r²SCAN": 2e-15}, "its_range_among_the_hybrids_in_decades": 0.1, "in_HSE06": {"coupling_eV_per_u½Å": 0.046, "coupling_taken_at": "P_Si–N_i(+1)", "Sommerfeld_factor_at_300_K": 1.0, "coefficient_at_300_K_cm³_per_s": 8.1e-08, "cross_section_cm²": {"150 K": 1.3e-14, "450 K": 6.6e-15}, "its_activation_energy_near_300_K_eV": -0.02}}, "agreement_between_methods": {"the_level_lies": {"in the gap's lower half": "HSE06, DD-r²SCAN, HISS and r²SCAN"}, "the_lower_barrier_on_the_curves_is": {"the hole's": "HSE06, DD-r²SCAN, HISS and r²SCAN"}, "the_electron's_capture_is": {"inverted": "HSE06, DD-r²SCAN, HISS and r²SCAN"}, "the_hole's_capture_is": {"not inverted": "HSE06 and r²SCAN", "inverted": "DD-r²SCAN and HISS"}, "range_of_λ_among_the_hybrids_as_percent_of_its_mean": 15}, "atoms_in_HSE06": {"orbital_that_takes_the_carrier": "By Löwdin's projections at x = 0.5 and one k-point, which can make like atoms differ, it has 38% on N1 (mostly p) and 20% on C1 (mostly p), and 3% on the half of the atoms that is furthest from the defect.", "bonds_and_near_distances_that_change_most_Å_from_+1_to_0": ["Si1–N1 2.227 → 1.978", "C5–Si1 1.980 → 2.091", "Si2–C1 1.932 → 1.853", "C1–N1 1.345 → 1.416", "Si3–C1 1.914 → 1.855", "N1–P1 1.603 → 1.562"], "columns": "atom | place at x = 0, in Å from the defect's middle | move to x = 1, in Å | moments at x = 0 and 1, in μB | Bader charges likewise", "nearest_atoms": ["N1 | 0.00 0.80 0.00 | 0.01 -0.02 0.12 | 0.34 0.00 | -1.73 -1.93", "P1 | 0.00 -0.80 0.00 | 0.01 0.03 0.02 | 0.05 0.00 | 2.82 2.86", "C1 | 0.03 1.73 -0.98 | -0.01 0.03 0.06 | 0.20 0.00 | -1.29 -1.72", "C2 | 1.51 -1.37 -0.77 | 0.00 -0.01 0.00 | 0.03 0.00 | -2.64 -2.67", "C3 | -1.49 -1.39 -0.77 | 0.01 -0.01 0.00 | 0.02 0.00 | -2.65 -2.67", "C4 | 0.01 -0.67 1.81 | 0.00 -0.05 0.02 | 0.01 0.00 | -2.58 -2.60", "Si2 | -1.59 2.39 -0.17 | 0.02 0.00 -0.04 | 0.06 0.00 | 2.85 2.88", "Si3 | 1.63 2.41 -0.18 | -0.02 -0.01 -0.03 | 0.05 0.00 | 2.86 2.88", "Si4 | 0.02 1.40 -2.81 | 0.00 0.00 0.08 | 0.02 0.00 | 2.88 2.87", "C5 | 0.02 1.32 4.15 | 0.00 0.00 -0.02 | 0.00 0.00 | -2.81 -2.77"]}, "curves_in_HSE06": {"columns": "x | Q in u½Å | the cell's energy in eV above its own minimum, of P_Si–N_i(+1) | of P_Si–N_i(0). Brackets mark a point that the curve leaves out, as one charge's electrons are changing their state there or before it, and a dash one that wasn't obtained.", "points": ["-2.18 | -2.52 | 2.610 | 4.947", "-1.63 | -1.88 | 1.411 | 3.396", "-1.08 | -1.25 | 0.610 | 2.164", "-0.53 | -0.61 | 0.144 | 1.197", "0.00 | 0.00 | 0.000 | 0.527", "0.25 | 0.29 | 0.031 | 0.303", "0.50 | 0.58 | 0.123 | 0.138", "0.75 | 0.87 | 0.276 | 0.036", "1.00 | 1.15 | 0.491 | 0.000", "1.50 | 1.73 | (0.957) | 0.161", "1.95 | 2.25 | – | 0.639", "2.35 | 2.72 | – | 1.449", "2.73 | 3.15 | – | 2.661"]}, "host_crystal": {"primitive_cell_Å": ["3.0779 0.0000 0.0000", "-1.5390 2.6655 0.0000", "0.0000 0.0000 10.0772"], "supercell_matrix": [[0, 4, 0], [2, -1, -1], [-5, -2, 0]], "nearest_image_Å": 12.3, "means_over_directions_in_r²SCAN": {"optical_permittivity": 6.64, "static_permittivity": 10.0, "mean_longitudinal_optical_phonon_meV": 121}, "masses_of_one_band_and_valley_in_HSE06": {"electron": {"density_of_states": 0.35, "harmonic_mean": 0.34}, "hole": {"density_of_states": 1.6, "harmonic_mean": 0.68}}}, "notes_on_the_results": {"notes_with_values_in_HSE06_unless_they_name_another_method": ["This P_Si–N_i(+1) lies 0.98 eV above the lowest that was found at that charge, which lies on the quasi-cubic site of Si. The level between the two charges' lowest states, which needs a change of site, is at 1.52 eV from the valence band's edge.", "In r²SCAN the curves leave out one or more points at or between the minima, from where the energy or slope breaks from their trend, so barriers beyond that are less sure."]}, "run_times": ["HSE06 relaxation and search for lower electronic states in our DFT code, 4 runs (161 atoms): 24 to 33 s each on one H100.", "HSE06 in our DFT code: both charges' relaxations, the points of both curves, and the searches for lower electronic states (161 atoms): 214 s on one H100.", "HSE06 relaxation of the perfect supercell, and band edges in the primitive cell, in our DFT code (160 atoms): 14 s on one H200.", "HSE06 electron–phonon couplings with the band edges in our DFT code (161 atoms): 155 s on one H100.", "DD-r²SCAN in our DFT code: both charges' relaxations, the points of both curves, and the searches for lower electronic states (161 atoms): 278 s on one H100.", "DD-r²SCAN relaxation of the perfect supercell, and band edges in the primitive cell, in our DFT code (160 atoms): 15 s on one H200.", "HISS in our DFT code: both charges' relaxations, the points of both curves, and the searches for lower electronic states (161 atoms): 243 s on one H100.", "HISS relaxation of the perfect supercell, and band edges in the primitive cell, in our DFT code (160 atoms): 38 s on one H200.", "r²SCAN in our DFT code: both charges' relaxations, the points of both curves, and the searches for lower electronic states (161 atoms): 1,243 s on 32 vCPUs (AMD EPYC 9755).", "r²SCAN relaxation of the perfect supercell, and band edges in the primitive cell, in our DFT code (160 atoms): 17 s on 32 vCPUs (AMD EPYC)."]}